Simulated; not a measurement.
{"film": "amorphous In–Ga–Zn oxide (In:Ga:Zn = 1:4:1)", "defect": "one H in an oxygen vacancy", "method": "Plane-wave PAW DFT in VASP 6.6.1, with the potentials In_d, Ga_d_GW, Zn, O and H, at 450 eV, in a periodic amorphous cell of about 72 metal atoms, made self-consistent at the one k-point (¼, ¼, ¼). Each run begins with a rough one in PBEsol, which in a charged cell gives a BRMIX warning, as it starts from neutral atoms. Every run is a single point at a structure that r²SCAN relaxed in our DFT code, in a cell that a learned potential had quenched. A defect's structure is a minimum from a search about one site. It needn't be the lowest there, nor its charge the stable one. The cell has one defect for about 100 O, and a uniform background cancels any charge. Its O are matched to the perfect film's by the least movement, which also names any vacant site, and a distance from the defect is from the nearest of that site and its H. r²SCAN and LAK are meta-GGAs, and HSE06 is a screened hybrid. A quadrupole coupling, as NMR sees it, is C_Q = eQV_zz/h, where V_zz is the largest principal value in size of the electric field gradient at the nucleus, with the atoms at rest and no spin. η is that tensor's asymmetry, from 0 to 1, and near 1 the sign of C_Q means little. Q is 2.85783 for ²H, −25.58 for ¹⁷O, 772 for ¹¹⁵In, 107 for ⁷¹Ga and 122 for ⁶⁷Zn, in mb (Pyykkö, Mol. Phys. 116, 1328, 2018), the last good to 8%. The cores are frozen, so their polarisation is left out. The atoms described are any H, any hydroxyl's O, the nearest metal to any H on metal and, where electrons are trapped, the nearby metal or pair of metals whose spheres gain most s electrons in r²SCAN. Beside an H, those must also match the metals that hold the electrons in our DFT code. If that leaves no O or no metal, the most changed one is added, which is that within 4 Å whose 1s level the defect moves most, up or down. In, Ga and Zn count as bonded to O within 2.65, 2.35 and 2.5 Å, and to H within 2.45, 2.2 and 2.25, and H to O within 1.3.", "film's_making": "The film is modelled by 8 cubic, periodic and stoichiometric cells of 174 atoms, with no surface and no hydrogen of their own. A learned potential cooled each from a melt, at 10 K/ps from 1,900 to 700 K, at no pressure. r²SCAN relaxed the cells to zero pressure, though a cube keeps a shear stress of about 1 GPa, and aged them: it put a vacancy (neutral, and +2) or a proton at each O, or a hydride beside each metal atom, relaxed, undid that and relaxed again, and kept any form that was over 0.04 eV lower with no O–O or metal–metal bond. A wider search can still find lower ones. A sputtered or ALD film isn't made so, and its structure may differ.", "known_errors": "Against PySCF's r²SCAN with all electrons in 11 small molecules, the gradients at In, Ga and Zn were on average 10 to 12% too small with the usual potentials, and 2 to 4% with semicore ones, which free the next s and p shells. With either they were about 4% too small at O, and 3% too large at H. In four cells of amorphous InGaZnO₄, semicore potentials raised In's by 10%, Ga's by 9% and Zn's by 4%. No value here is corrected for that. In five defects' cells with the usual potentials, a cutoff of 600 eV or four k-points moved an element's in r²SCAN by under 1% on average. No larger cell was tried, and no second code has repeated a film.", "lab_check": "Against seven measured couplings of Zn, Ga and O in crystalline oxides and hydroxides, r²SCAN's median miss was 20%, which misses our bar of 15%, LAK's 20% and HSE06's 18%. r²SCAN's were 20 to 26% too small at three Ga, 43% at the one Zn, and up to 17% too large at three O. With semicore potentials, which we tried afterwards, its median miss was 18%. We found none at In or H, or in a film.", "series": "Quadrupole couplings: single H atoms in oxygen vacancies in amorphous In–Ga–Zn oxide (In:Ga:Zn = 1:4:1)", "cell": {"name": "cell 6, site 131", "atoms_with_no_defect": "In12 Ga48 Zn12 O102", "side_Å": 13.08, "film's_density_g/cm³": 5.53}, "charge": "−1", "hydrogen_is": "H on metal", "metals_about_the_vacant_site_in_the_perfect_film": "Ga3", "atoms_within_4_Å_of_the_defect_or_described_below,_by_their_numbers_in_this_cell,_xyz_in_Å": "the vacant site: 2.62 1.51 0.57; H 173: 0.00 0.00 0.00; Ga 44: -1.42 0.37 -0.56; Ga 51: 1.70 2.72 1.19; O 80: 2.16 -0.69 0.77; O 169: 4.74 1.87 -0.21; Ga 53: 0.89 -0.43 2.07; Ga 52: 2.00 -0.41 -1.05; Ga 18: 4.70 1.39 1.57; O 84: 0.71 1.42 2.40; O 92: 1.12 -1.98 -1.51; O 134: 3.64 1.81 3.09; O 143: -1.18 1.48 -2.00; O 102: -0.79 -1.13 2.39; O 154: -2.36 1.24 0.78; O 132: 1.77 1.13 -2.08; O 119: -2.46 -1.12 -0.88; Zn 65: 0.43 2.52 -1.56; O 124: 0.01 3.24 0.24; O 113: 3.80 -0.94 -1.30; In 6: -1.22 2.17 2.24; O 75: 5.30 -0.34 1.53; Zn 60: 5.11 0.63 -1.63; O 159: 1.47 4.19 2.48; O 170: 4.41 4.51 0.58; O 167: -0.76 -1.54 -3.17; In 1: 4.05 -1.81 0.74; Zn 63: -1.73 -2.65 -1.83; Ga 24: 5.31 3.47 -1.04; Zn 67: -1.04 0.47 -3.57; Ga 41: 1.11 -3.59 -0.61; O 97: 1.93 -0.79 3.56; Zn 70: 3.20 4.97 2.24; O 148: 5.95 2.54 2.43; In 11: 2.28 1.04 4.48; Ga 23: -2.21 -2.34 2.33", "about_this_form": ["In r²SCAN this form's highest filled level lies over the conduction edge or within 0.3 eV of it, so in a larger cell the band may take its electrons.", "The perfect film here is a lower form of the cell, to which the search for this defect led.", "Its H is bonded as at charge +1, and metals nearby trap the two further electrons. Except in Ga-rich films with no In, such forms nearly always lie over their site's form at +1 in HSE06, even with the Fermi level at the conduction edge.", "The film doesn't go back once this defect is undone, so its changes include a lasting rearrangement."], "nuclei": [{"nucleus": "²H of atom 173", "is": "an H on metal", "neighbours_(and_how_many_O_each_metal_has)": "Ga at 1.57 Å (3 O); nearest O at 2.40 and 2.73 Å", "C_Q_MHz": {"r²SCAN": 0.079, "LAK": 0.082, "HSE06": 0.079}, "η": {"r²SCAN": 0.17, "LAK": 0.18, "HSE06": 0.18}}, {"nucleus": "¹⁷O of atom 159", "is": "the most changed O within 4 Å", "neighbours_(and_how_many_O_each_metal_has)": "Ga at 1.81 Å (4 O), Zn at 1.92 Å (4 O), Ga at 1.97 Å (3 O)", "from_the_defect_Å": 3.49, "in_the_perfect_film": "Ga at 1.83 Å (4 O), Ga at 1.86 Å (4 O), Zn at 1.93 Å (4 O)", "moved_from_there_Å": 0.13, "in_the_perfect_film_in_r²SCAN": {"C_Q_MHz": 6.45, "η": 0.7}, "C_Q_MHz": {"r²SCAN": 5.54, "LAK": -5.23, "HSE06": 5.71}, "η": {"r²SCAN": 0.99, "LAK": 0.97, "HSE06": 0.98}}, {"nucleus": "⁷¹Ga of atom 44", "is": "the nearest metal to an H on metal", "neighbours": "O at 1.83, 1.85 and 1.86 Å; H at 1.57 Å; nearest metal Zn at 3.01 Å", "from_the_defect_Å": 1.57, "in_the_perfect_film": "O at 1.82, 1.84, 1.86 and 1.86 Å; nearest metal Zn at 2.99 Å", "moved_from_there_Å": 0.18, "in_the_perfect_film_in_r²SCAN": {"C_Q_MHz": -13.1, "η": 0.71}, "C_Q_MHz": {"r²SCAN": 14.1, "LAK": 13.8, "HSE06": 14.3}, "η": {"r²SCAN": 0.28, "LAK": 0.27, "HSE06": 0.25}}, {"nucleus": "⁷¹Ga of atom 51", "is": "a metal with a share of the trapped electrons", "neighbours": "O at 1.97, 2.01 and 2.04 Å; nearest metal Zn at 2.90 Å", "from_the_defect_Å": 1.65, "in_the_perfect_film": "O at 1.84, 1.86, 1.87 and 1.88 Å; nearest metal In at 3.07 Å", "moved_from_there_Å": 0.39, "s_electrons_gained_in_r²SCAN": 0.27, "in_the_perfect_film_in_r²SCAN": {"C_Q_MHz": 16.3, "η": 0.97}, "C_Q_MHz": {"r²SCAN": -21.6, "LAK": -22.7, "HSE06": -22.5}, "η": {"r²SCAN": 0.09, "LAK": 0.08, "HSE06": 0.08}}], "other_atoms_within_4_Å": {"columns": "the atom (and its neighbours), its distance from the defect in Å, C_Q in MHz in the perfect film in r²SCAN, the same here in r²SCAN, LAK and HSE06, and η here in r²SCAN", "rows": ["O 80 (InGa2) 2.26 5.27 5.06 4.71 5.31 0.53", "O 169 (Ga2Zn) 2.28 4.75 5.15 4.79 5.39 0.69", "Ga 53 (4 O, was 5 O) 2.30 12.9 -11.8 -12.0 -12.3 0.36", "Ga 52 (4 O) 2.30 14.9 -14.4 -14.6 -15.1 0.74", "Ga 18 (4 O, was 5 O) 2.31 -13.7 21.9 22.0 22.7 0.44", "O 84 (In2Ga2) 2.65 2.88 2.54 2.33 2.74 0.79", "O 92 (Ga3) 2.73 5.71 5.61 5.34 5.74 0.78", "O 134 (InGa2) 2.73 3.50 4.55 4.21 4.85 0.62", "O 143 (GaZn2) 2.75 4.13 4.07 3.82 4.17 0.32", "O 102 (Ga2Zn) 2.76 4.70 -5.74 -5.37 -5.97 0.85", "O 154 (InGa2) 2.78 5.97 5.55 5.13 5.82 0.21", "O 132 (Ga2Zn) 2.81 4.72 5.64 5.33 5.81 0.66", "O 119 (Ga2Zn) 2.85 6.34 5.87 5.51 6.03 0.15", "Zn 65 (4 O) 3.00 -12.4 -10.1 -10.2 -10.3 0.92", "O 124 (InGa2Zn, was Ga2Zn) 3.16 4.99 -4.22 -4.01 -4.28 0.68", "O 113 (InGa2Zn) 3.30 -3.13 1.39 1.31 1.51 0.66", "In 6 (5 O, was 4 O) 3.35 -177 -134 -133 -142 0.68", "O 75 (In2Ga) 3.39 5.79 5.79 5.29 6.05 0.22", "Zn 60 (4 O) 3.44 47.8 54.7 55.7 54.7 0.35", "O 170 (Ga2Zn2) 3.49 2.86 2.66 2.49 2.75 0.42", "O 167 (InGaZn2) 3.60 -2.29 2.65 2.61 2.65 0.39", "In 1 (6 O) 3.61 110 -135 -133 -141 0.93", "Zn 63 (4 O) 3.65 14.5 -10.8 -10.9 -11.2 0.84", "Ga 24 (5 O) 3.70 19.7 13.9 14.2 14.5 0.23", "Zn 67 (4 O) 3.74 -27.5 -29.2 -29.3 -30.5 0.43", "Ga 41 (4 O) 3.81 -11.7 36.0 36.0 37.1 0.27", "O 97 (In2Ga) 3.84 5.39 5.54 5.15 5.80 0.29", "Zn 70 (4 O) 3.89 23.3 23.4 23.7 23.6 0.42", "O 148 (Ga3Zn) 3.95 -1.80 2.15 2.04 2.18 0.86", "In 11 (6 O) 3.95 310 329 325 346 0.67", "Ga 23 (4 O) 3.97 -12.2 -14.3 -14.3 -15.1 0.88"]}, "run_times": ["r²SCAN ground state, with core levels and field gradients, in VASP, 2 runs (174 atoms): 640 to 733 s each on 16 vCPUs (AMD EPYC, Intel Xeon).", "LAK ground state, with core levels and field gradients, in VASP (174 atoms): 1,026 s on 16 vCPUs (AMD EPYC).", "HSE06 ground state, with core levels and field gradients, in VASP (174 atoms): 3,081 s on 16 vCPUs (Intel Xeon)."]}